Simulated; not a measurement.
{"material": "amorphous Al₇₈Sr₂₂ oxide", "family": "silicate glasses and oxynitrides", "design": {"base": "Al", "second": "Sr", "second_percent": 22, "third": null, "third_percent": 0, "fourth": null, "fourth_percent": 0, "nitrogen": 0}, "nominal_atomic_percent": {"Al": 32.64, "O": 58.16, "Sr": 9.21}, "method": "One cell of this glass, which learned potentials quenched from the melt and DFT then relaxed. One cell's values scatter about the glass's. Springs kept the hot anions from pairing. So fast a quench leaves more disorder than a real glass has, and the composition may really crystallise or unmix. VASP then calculated the cells in r²SCAN+rVV10 at one k-point, without spin. A cell counts as relaxed if no force is over 0.15 eV/Å. A learned potential proposes how the ions follow a strain or a field, and directions in which it slides are pinned. That can leave one cell's modulus a fifth too high. The moduli are Voigt's averages, an upper bound. Neighbours are counted within 1.32 times the cation's usual distance to its three nearest anions, and their means are over the cations. The mean bond length averages each kind of bond's median. The formation energy is from the elements' crystals and molecules, whose runs had their own cutoff and k-meshes, with no correction. The electrons' responses are plain r²SCAN's. The spectrum is of independent electrons on a finer mesh, with the empty bands raised by HSE06's shift. Tauc's line is fitted where α is 30,000 to 200,000 per cm, and no gap is given where it ends well below the cells' lowest transitions. The index is at 633 nm, from ε∞ in a finite field, with that spectrum's dispersion.", "check_against_measurements": {"summary": "Against measurements on dense films and bulk glasses of oxides and oxynitrides, this method's mean error, and its root-mean-square error in a change, were: density 1% low and 5% (45 cases); Young's modulus 18% low and 21% (29 cases); index 1% high and 3% (34 cases); dielectric constant κ 3% low and 37% (76 cases); Tauc gap 13% low and 23% (31 cases, and 1 with no value). Over amorphous materials of all sorts, they were 1% high and 2% for 50 bond lengths, and 1% high and 13% for 53 coordination numbers. No formation energy or thermal conductivity was compared.", "properties": {"density": {"bar": "met", "least_change_taken_as_resolved": "12%"}, "Young's modulus": {"bar": "missed, with an error in a change of 21% (23% among films), against a bar of 11% and 64% for predicting no change", "least_change_taken_as_resolved": "26%"}, "refractive index": {"bar": "missed, with an error in a change of 4.1% among films, against a bar of 3.5% and 19% for predicting no change", "least_change_taken_as_resolved": "7%"}, "dielectric constant κ": {"bar": "missed, with an error in a change of 37% (45% among films), against a bar of 15% and 90% for predicting no change", "least_change_taken_as_resolved": "57%"}, "Tauc gap": {"bar": "missed, with an error in a change of 23%, against a bar of 9% and 39% for predicting no change", "least_change_taken_as_resolved": "26%"}, "mean bond length": {"bar": "missed, with an error in a change of 2.7% among films, against a bar of 2% and 22% for predicting no change", "least_change_taken_as_resolved": "4%"}, "mean coordination number": {"bar": "missed, with an error in a change of 13% (15% among films), against a bar of 10% and 69% for predicting no change", "least_change_taken_as_resolved": "17%"}}}, "atoms_in_the_cell": {"Al": 32, "O": 57, "Sr": 9}, "density_g_per_cm3": 3.413, "youngs_modulus_gpa": 109.588, "mean_coordination": 4.951, "mean_bond_length_angstrom": 2.079, "formation_energy_ev_per_atom": -3.261, "static_dielectric_constant": 9.814, "refractive_index": 1.673, "tauc_gap_ev": 5.334, "bulk_modulus_gpa": 78.875, "shear_modulus_gpa": 43.198, "electronic_dielectric_constant": 2.751, "hse06_gap_between_levels_at_gamma_ev": 5.092, "failures": [], "structure_from_the_learned_potential": {"cubic_cell_side_angstrom": 10.766, "positions_angstrom": {"Al": [[9.449, 6.864, 1.891], [10.514, 2.689, 9.957], [0.298, 10.576, 10.215], [10.423, 4.378, 1.604], [6.268, 9.588, 6.725], [8.693, 3.264, 4.303], [7.849, 7.83, 8.108], [3.726, 4.68, 6.769], [5.146, 7.676, 9.178], [2.614, 8.377, 10.615], [0.692, 9.399, 2.106], [7.29, 6.039, 3.783], [9.457, 10.454, 7.65], [5.628, 8.647, 3.972], [6.142, 7.018, 1.389], [10.692, 8.154, 8.813], [6.713, 4.337, 8.427], [8.331, 6.266, 10.344], [7.649, 0.164, 3.99], [4.933, 10.68, 9.247], [3.158, 7.01, 4.436], [7.538, 1.546, 9.402], [5.74, 6.5, 6.351], [4.822, 2.54, 10.262], [0.507, 5.209, 7.771], [1.942, 6.68, 1.778], [2.899, 10.135, 3.99], [9.484, 2.505, 7.226], [3.382, 2.142, 4.645], [8.558, 5.131, 6.381], [3.755, 5.695, 10.14], [5.211, 1.066, 2.526]], "O": [[5.006, 2.145, 3.945], [2.019, 4.594, 7.131], [1.245, 9.088, 9.748], [6.318, 5.601, 2.421], [4.985, 6.805, 0.088], [8.006, 9.316, 7.128], [2.395, 6.557, 0.074], [0.461, 5.878, 2.274], [5.879, 8.458, 2.3], [10.524, 1.009, 6.948], [3.878, 8.663, 4.432], [7.858, 1.791, 4.611], [3.966, 6.426, 8.564], [3.819, 1.258, 9.559], [9.87, 3.235, 5.626], [3.893, 4.025, 10.444], [0.52, 0.068, 1.163], [8.865, 6.676, 3.516], [4.929, 2.164, 1.191], [7.693, 4.662, 4.839], [7.515, 6.486, 6.953], [10.143, 8.409, 1.63], [5.385, 8.072, 7.163], [6.256, 7.135, 4.726], [6.36, 9.965, 4.967], [5.509, 4.794, 7.19], [9.175, 7.253, 9.13], [9.766, 3.544, 2.979], [0.917, 6.722, 8.53], [10.567, 3.583, 8.383], [4.021, 9.077, 9.652], [9.392, 5.447, 0.686], [2.714, 0.615, 5.257], [1.205, 9.734, 3.735], [7.839, 7.3, 0.924], [0.86, 1.338, 9.64], [8.896, 2.146, 10.281], [9.601, 10.006, 9.436], [6.766, 0.311, 2.501], [7.038, 5.459, 9.626], [2.274, 2.941, 3.561], [8.056, 3.783, 7.414], [1.598, 7.13, 5.123], [9.173, 10.169, 4.012], [6.207, 2.797, 9.144], [3.141, 6.16, 2.923], [3.703, 0.145, 2.653], [2.137, 8.474, 1.565], [10.16, 5.741, 6.478], [10.651, 9.049, 7.284], [3.779, 3.016, 6.147], [6.436, 0.346, 10.07], [4.049, 6.07, 5.669], [0.583, 3.436, 0.528], [5.312, 0.021, 7.525], [6.738, 8.313, 9.356], [8.236, 1.201, 7.791]], "Sr": [[2.508, 8.005, 7.212], [4.46, 4.158, 2.492], [0.092, 1.056, 4.467], [0.864, 4.78, 4.599], [2.275, 1.765, 1.116], [10.144, 8.191, 5.043], [6.104, 2.141, 6.275], [7.891, 9.746, 0.758], [2.111, 1.765, 7.637]]}}, "structure_relaxed_by_dft": {"cubic_cell_side_angstrom": 10.765, "positions_angstrom": {"Al": [[9.451, 6.861, 1.89], [10.513, 2.694, 9.963], [0.292, 10.58, 10.221], [10.428, 4.376, 1.606], [6.265, 9.587, 6.725], [8.689, 3.259, 4.303], [7.846, 7.83, 8.108], [3.723, 4.679, 6.768], [5.141, 7.683, 9.164], [2.612, 8.381, 10.616], [0.694, 9.405, 2.113], [7.292, 6.036, 3.784], [9.455, 10.454, 7.649], [5.631, 8.641, 3.966], [6.147, 7.014, 1.373], [10.69, 8.162, 8.822], [6.709, 4.333, 8.427], [8.342, 6.26, 10.34], [7.647, 0.159, 3.987], [4.932, 10.679, 9.249], [3.164, 7.005, 4.428], [7.536, 1.543, 9.407], [5.737, 6.496, 6.353], [4.823, 2.542, 10.262], [0.504, 5.211, 7.778], [1.936, 6.691, 1.782], [2.902, 10.128, 3.996], [9.476, 2.504, 7.227], [3.384, 2.14, 4.65], [8.555, 5.131, 6.382], [3.747, 5.701, 10.134], [5.208, 1.062, 2.522]], "O": [[5.006, 2.143, 3.943], [2.017, 4.586, 7.139], [1.24, 9.095, 9.76], [6.328, 5.601, 2.413], [4.986, 6.802, 0.077], [8.003, 9.318, 7.128], [2.395, 6.566, 0.08], [0.462, 5.875, 2.28], [5.893, 8.451, 2.296], [10.518, 1.011, 6.94], [3.883, 8.657, 4.43], [7.858, 1.782, 4.619], [3.957, 6.434, 8.557], [3.819, 1.261, 9.56], [9.863, 3.237, 5.627], [3.894, 4.028, 10.438], [0.515, 0.077, 1.173], [8.864, 6.682, 3.517], [4.922, 2.165, 1.192], [7.69, 4.659, 4.842], [7.513, 6.485, 6.953], [10.165, 8.395, 1.621], [5.383, 8.071, 7.164], [6.25, 7.127, 4.725], [6.367, 9.954, 4.963], [5.506, 4.795, 7.192], [9.175, 7.257, 9.13], [9.758, 3.545, 2.977], [0.917, 6.727, 8.533], [10.557, 3.588, 8.39], [4.014, 9.084, 9.653], [9.4, 5.443, 0.685], [2.724, 0.609, 5.264], [1.208, 9.733, 3.744], [7.848, 7.292, 0.921], [0.857, 1.343, 9.641], [8.897, 2.146, 10.281], [9.603, 10.0, 9.435], [6.768, 0.318, 2.499], [7.05, 5.453, 9.622], [2.262, 2.934, 3.569], [8.049, 3.778, 7.41], [1.598, 7.127, 5.106], [9.177, 10.167, 3.986], [6.207, 2.794, 9.144], [3.144, 6.156, 2.914], [3.702, 0.143, 2.659], [2.144, 8.484, 1.57], [10.159, 5.742, 6.485], [10.651, 9.05, 7.285], [3.778, 3.016, 6.15], [6.437, 0.343, 10.072], [4.047, 6.062, 5.662], [0.593, 3.437, 0.53], [5.314, 0.023, 7.525], [6.735, 8.313, 9.356], [8.232, 1.2, 7.795]], "Sr": [[2.492, 7.998, 7.196], [4.472, 4.161, 2.503], [0.092, 1.059, 4.457], [0.853, 4.784, 4.6], [2.283, 1.769, 1.107], [10.145, 8.199, 5.042], [6.098, 2.137, 6.278], [7.886, 9.741, 0.768], [2.106, 1.778, 7.638]]}}, "run_times": ["melt and quench on the learned potential PET-MAD-S 1.6 (with VASP's single points, to correct its pressure), 6 runs (98 atoms): 5,606 to 5,903 s each on 4 vCPUs (AMD EPYC).", "r²SCAN+rVV10 relaxation in VASP, 6 runs (98 atoms): 176 to 926 s each on 16 vCPUs (AMD EPYC, Intel Xeon).", "r²SCAN response to a field in VASP, 4 runs (98 atoms): 698 to 1,545 s each on 16 vCPUs (AMD EPYC, Intel Xeon).", "r²SCAN+rVV10 force constants in VASP, 4 runs (98 atoms): 360 to 786 s each on 16 vCPUs (AMD EPYC, Intel Xeon).", "r²SCAN+rVV10 elastic constants in VASP, 6 runs (98 atoms): 503 to 1,112 s each on 16 vCPUs (AMD EPYC, Intel Xeon).", "HSE06 levels in VASP, 4 runs (98 atoms): 132 to 180 s each on 16 vCPUs (AMD EPYC).", "r²SCAN optical spectrum in VASP, 4 runs (98 atoms): 473 to 652 s each on 16 vCPUs (AMD EPYC, Intel Xeon)."]}